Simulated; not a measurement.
{"formula": "SnAs", "space_group": "Fm-3m", "property": "optical response and colour of a metal", "method": {"name": "r²SCAN", "program": "dft", "known_error": "In our tests on 21 metals, its reflectance near 633 nm missed the measured one by 4 percentage points in the median, but by 19 to 28 in copper, TiN and AuAl₂, and in an earlier test by 38 in VN."}, "notes": ["The spectrum is that of independent particles, without local fields or spin–orbit coupling. The free electrons' damping isn't calculated, but taken as 0.1 eV. The transitions between bands are smeared by 0.1 eV, and their lifetimes, which would smooth peaks and dips, are left out.", "A reflectance is a flat surface's at normal incidence, and the colour is that of its mirror reflection in daylight. They and ε are means over polarisations. The film is free-standing and has that mean ε, and the sunlight is AM1.5G. The sphere is far smaller than the wavelength, and a value for a range is a mean over photon energy. The dip is the lowest clear local minimum from 390 to 750 nm, and its place is only rough.", "The lowest plasmon is taken as the first energy at which ε₁ rises through zero with an ε₂ under 2, or under 5 if that zero is sharp. The strongest peak of energy loss can lie far higher. Over 8 eV ε₁ often grazes zero, so the plasmon can be many eV wide, and another zero could have counted. Its energy hasn't been tested against measurement.", "The remaining notes are on the crystal's structure and ground state.", "A real form can lie above another if it is made at high pressure or temperature. DFT can also misrank two forms, as r²SCAN puts rutile above anatase, and hcp Co above bcc."], "structure": {"cell": {"a": 5.75}, "sites": [["Sn", "4a", 0, 0, 0], ["As", "4b", 0.5, 0.5, 0.5]], "relaxed_in": "r²SCAN", "starting_structure": "a calculated one from the Materials Project"}, "values": {"unscreened_plasma_energy_of_free_electrons_eV": 8.79, "lowest_plasmon_eV": 16.07, "interband_onset_eV": 1.07, "reflectance_percent": {"450 nm": 77, "550 nm": 77, "633 nm": 75, "650 nm": 73}, "permittivity_at_633_nm": {"ε1": -21, "ε2": 57}, "dip_in_reflectance": {"wavelength_nm": 500, "reflectance_percent": 74}, "interband_ε2": {"0.5 eV": 0.0, "0.75 eV": 0.0, "1 eV": 0.33, "1.25 eV": 4.0, "1.5 eV": 30, "2 eV": 52, "3 eV": 14, "5 eV": 2.0}, "plasmonic_quality_−ε1/ε2_at_633_nm": 0.36, "colour_CIELAB": {"L*": 90, "a*": 0, "b*": 0, "C*": 0}, "sunlight_absorbed_by_an_opaque_piece_percent": 25, "daylight_through_a_10_nm_film_percent": 9, "absorption_of_a_small_sphere_in_water_um2_per_um3": {"400 to 700 nm": 6.7, "700 to 1350 nm": 4.2}, "mean_interband_ε2_from_800_to_2500_nm": 5.3}, "ground_state": {"method": "r²SCAN", "program": "dft", "energy_above_hull_meV_per_atom": 29, "magnetic_order": "none"}, "notes_on_the_results": {"notes": ["The mean ε₁ first rises through zero at 1.31 eV, but with an ε₂ of 9.1 that is too damped to count as a plasmon. The lowest zero that is sharp, or has little loss, is the plasmon at 16.07 eV.", "Up to 8 eV, the mean ε₂ of the transitions between bands has local peaks of 59 at 1.8 eV and 5.1 at 6.7 eV. It first reaches 1 at 1.07 eV. A clear window, in which it stays under 1 just above the plasmon, is looked for only where the plasmon lies under 5 eV.", "Between 0.5 and 5 eV, a small sphere of it in water absorbs with its most prominent peak at 1.28 eV, where its cross-section for each volume is 17 μm² per μm³ and ε is −4.0 + 8.3i. By 5 eV that cross-section has risen further, to 247. The sphere's plasmon needs ε₁ near −3.5 and a small ε₂.", "The remaining notes are on the crystal's structure and ground state.", "The crystal lies 29 meV per atom above another structure of this formula, one built by analogy with a form of GeAs, in space group C2/m."]}, "run_times": {"this_property": ["r²SCAN single point with independent-particle optics (2 atoms, 11×11×11 k-mesh, 15 empty bands): 17 s on 4 vCPUs (Intel Xeon)."]}}